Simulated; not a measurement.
{"formula": "Mg2Ir5AlP2", "space_group": "P4/mbm", "property": "electric field gradients and quadrupole couplings", "method": {"name": "r²SCAN", "program": "dft", "known_error": "These runs use's own PAW data, which differ from the ground state's."}, "notes": ["The gradients are for atoms at rest. Vzz is the tensor's principal value of largest size. A coupling is the size of eQVzz/h, for the isotope's tabulated quadrupole moment Q (Stone, IAEA, INDC(NDS)-0833, 2021). A site's number counts its element's sites in the structure's order.", "Spin–orbit coupling is left out, which can move the gradients at and beside Ir. In our tests it moved some heavy elements' by next to nothing, and Bi's in Bi₂Se₃ by over half."], "caution": "Some of these results are doubtful; see the notes after them.", "values": {"sites": {"Mg": {"Vzz_1e21_V_per_m2": 0.84, "asymmetry": 0.53, "isotope": "25Mg", "quadrupole_coupling_size_MHz": 4.05, "highest_NQR_line_MHz": 1.16}, "Ir1": {"Vzz_1e21_V_per_m2": 11.9, "asymmetry": 0.63, "Vzz_axis": "along c", "isotope": "191Ir", "quadrupole_coupling_size_MHz": 235, "highest_NQR_line_MHz": 125}, "Ir2": {"Vzz_1e21_V_per_m2": 18.7, "asymmetry": 0.28, "Vzz_axis": "along c", "isotope": "191Ir", "quadrupole_coupling_size_MHz": 368, "highest_NQR_line_MHz": 187}, "Al": {"Vzz_1e21_V_per_m2": -0.01}, "P": {"Vzz_1e21_V_per_m2": -2.57, "asymmetry": 0.36}}}, "structure": {"cell": {"a": 9.292, "c": 3.367}, "sites": [["Mg", "4g", 0.1724, 0.6724, 0], ["Ir", "2c", 0, 0.5, 0.5], ["Ir", "8j", 0.0726, 0.2081, 0.5], ["Al", "2a", 0, 0, 0], ["P", "4g", 0.3706, 0.8706, 0]], "relaxed_in": "r²SCAN", "starting_structure": "a calculated one from the Alexandria database"}, "ground_state": {"method": "r²SCAN", "program": "dft", "energy_above_hull_meV_per_atom": 95, "magnetic_order": "none"}, "notes_on_the_results": {"notes": ["At Ir1, a coarser mesh of k-points changes the gradient by 9%.", "By Löwdin's projections in the DFT code, Ir1's d orbitals hold 8.26 electrons, and dxy + dx²−y² − (dxz + dyz)/2 − dz² is +0.02, with z along the axis of Vzz; Ir2's d orbitals hold 8.23 electrons, and dxy + dx²−y² − (dxz + dyz)/2 − dz² is +0.05, with z along the axis of Vzz. These counts move charge from anions to cations, so they compare only between sites with like neighbours, and to about 0.03 electron. A positive imbalance makes Vzz more positive, but uneven p orbitals, which aren't counted, often outweigh it.", "The gradient at Ir1 and Ir2 is less sure than the known error says.", "At Mg, Al and P, a coarser mesh of k-points may change the gradient by up to a quarter, or by 0.04 × 10²¹ V/m² where it is small.", "At Al the asymmetry comes out as 0.00, and 27Al's coupling and highest NQR line as 0.023 and 0.007 MHz. Only Vzz is given as a value, and it shows only that the gradient is near zero, since in a metal so small a one may be mostly the k-mesh's noise."]}, "run_times": {"this_property": ["r²SCAN single point with electric field gradients (20 atoms, 640 k-points): 1.9 min on 4 vCPUs (Intel Xeon).", "r²SCAN single point with electric field gradients on a coarser k-mesh as a check (20 atoms, 324 k-points): 2.3 min on 4 vCPUs (Intel Xeon).", "r²SCAN single point (20 atoms, 324 k-points): 27 s on 16 vCPUs (Intel Xeon).", "Together these used 24 vCPU-minutes."]}}